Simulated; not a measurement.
{"formula": "Hf4CoCuP2", "space_group": "Pm", "property": "electric field gradients and quadrupole couplings", "method": {"name": "r²SCAN", "program": "dft", "known_error": "In our tests on 74 crystals, none a known magnet or with a U, 83 quadrupole couplings lay typically 10% from the measured ones, but small ones can be far off, and in four salts with nearly degenerate d orbitals Fe's Mössbauer splittings were mostly 1.6 to 3 times too large."}, "notes": ["The gradients are for atoms at rest. Vzz is the tensor's principal value of largest size. A coupling is the size of eQVzz/h, for the isotope's tabulated quadrupole moment Q (Stone, IAEA, INDC(NDS)-0833, 2021). A site's number counts its element's sites in the structure's order.", "Spin–orbit coupling is left out, which can move the gradients at and beside Hf. In our tests it moved some heavy elements' by next to nothing, and Bi's in Bi₂Se₃ by over half.", "The gradients are those of the magnetic state, whose order, uneven filling of the orbitals or slight distortion can give a site a gradient or an asymmetry that the structure's symmetry forbids. Where it makes a site's atoms differ, the largest is given. An NQR line leaves out the hyperfine field of that order, which would split it.", "The remaining notes are on the crystal's structure and ground state.", "r²SCAN puts the magnetic metals Cr, Fe and Co too low in energy beside many of their compounds, so one that has been made can seem unstable, most of all where that element is among its competing phases."], "caution": "Some of these results are doubtful; see the notes after them.", "values": {"sites": {"Hf1": {"Vzz_1e21_V_per_m2": 6.21, "asymmetry": 0.62, "isotope": "177Hf", "quadrupole_coupling_size_MHz": 506, "highest_NQR_line_MHz": 104}, "Hf2": {"Vzz_1e21_V_per_m2": -15.4, "asymmetry": 0.51, "isotope": "177Hf", "quadrupole_coupling_size_MHz": 1254, "highest_NQR_line_MHz": 262}, "Hf3": {"Vzz_1e21_V_per_m2": 4.1, "asymmetry": 0.21, "isotope": "177Hf", "quadrupole_coupling_size_MHz": 334, "highest_NQR_line_MHz": 71.2}, "Hf4": {"Vzz_1e21_V_per_m2": -7.11, "asymmetry": 0.58, "isotope": "177Hf", "quadrupole_coupling_size_MHz": 580, "highest_NQR_line_MHz": 120}, "Co": {"Vzz_1e21_V_per_m2": -4.06, "asymmetry": 0.17, "isotope": "59Co", "quadrupole_coupling_size_MHz": 41.3, "highest_NQR_line_MHz": 8.82}, "Cu": {"Vzz_1e21_V_per_m2": 3.59, "asymmetry": 0.94, "Vzz_axis": "along b", "isotope": "63Cu", "quadrupole_coupling_size_MHz": 19.1, "highest_NQR_line_MHz": 10.9}, "P1": {"Vzz_1e21_V_per_m2": 1.37, "asymmetry": 0.24}, "P2": {"Vzz_1e21_V_per_m2": 1.02, "asymmetry": 0.89}}}, "structure": {"cell": {"a": 5.171, "b": 3.579, "c": 7.445, "beta": 109.33}, "sites": [["Hf", "1a", 0, 0, 0], ["Hf", "1a", 0.4993, 0, 0.4857], ["Hf", "1b", 0.0597, 0.5, 0.6299], ["Hf", "1b", 0.5702, 0.5, 0.1463], ["Co", "1a", 0.9222, 0, 0.3613], ["Cu", "1b", 0.6422, 0.5, 0.7778], ["P", "1a", 0.4188, 0, 0.8588], ["P", "1b", 0.1413, 0.5, 0.2772]], "relaxed_in": "r²SCAN", "starting_structure": "a calculated one from the Open Quantum Materials Database"}, "ground_state": {"method": "r²SCAN", "program": "dft", "energy_above_hull_meV_per_atom": 16, "magnetic_order": "antiferromagnetic"}, "notes_on_the_results": {"notes": ["By Löwdin's projections, Cu's d orbitals hold 9.59 electrons, and dxy + dx²−y² − (dxz + dyz)/2 − dz² is 0.00, with z along the axis of Vzz. These counts move charge from anions to cations, so they compare only between sites with like neighbours, and to about 0.03 electron. A positive imbalance makes Vzz more positive, but uneven p orbitals, which aren't counted, often outweigh it.", "At Hf1, Hf2, Hf3, Hf4, Co, P1 and P2, a coarser mesh of k-points may change the gradient by up to a quarter, or by 0.04 × 10²¹ V/m² where it is small.", "Where the asymmetry is near 1, Vzz's sign and axis say little.", "The remaining notes are on the crystal's structure and ground state.", "DFT often gives a metal weak moments that the real one lacks, so this one's may not be real."]}, "run_times": {"this_property": ["r²SCAN single point with electric field gradients, 2 runs (16 atoms, spin-polarised): 2.2 min (384 k-points) and 3.9 min (702 k-points) on 16 vCPUs (AMD EPYC).", "r²SCAN single point (16 atoms, 384 k-points, spin-polarised): 2.8 min on 16 vCPUs (AMD EPYC).", "Together these used 2.4 vCPU-hours."]}}